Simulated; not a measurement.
{"formula": "Rb5HfS4", "space_group": "Pmmn", "property": "electric field gradients and quadrupole couplings", "method": {"name": "r²SCAN+rVV10", "program": "dft", "known_error": "In our tests on 74 crystals, none a known magnet or with a U, 83 quadrupole couplings lay typically 10% from the measured ones, but small ones can be far off, and in four salts with nearly degenerate d orbitals Fe's Mössbauer splittings were mostly 1.6 to 3 times too large."}, "notes": ["The gradients are for atoms at rest. Vzz is the tensor's principal value of largest size. A coupling is the size of eQVzz/h, for the isotope's tabulated quadrupole moment Q (Stone, IAEA, INDC(NDS)-0833, 2021). A site's number counts its element's sites in the structure's order.", "Spin–orbit coupling is left out, which can move the gradients at and beside Hf. In our tests it moved some heavy elements' by next to nothing, and Bi's in Bi₂Se₃ by over half.", "The gradients are those of the magnetic state, whose order, uneven filling of the orbitals or slight distortion can give a site a gradient or an asymmetry that the structure's symmetry forbids. Where it makes a site's atoms differ, the largest is given. An NQR line leaves out the hyperfine field of that order, which would split it.", "The remaining notes are on the crystal's structure and ground state.", "r²SCAN+rVV10 can give a metal moments that are too large, or that the real one lacks, and can choose the wrong order."], "caution": "Some of these results are doubtful; see the notes after them.", "values": {"sites": {"Rb1": {"Vzz_1e21_V_per_m2": -2.79, "asymmetry": 0.16, "Vzz_axis": "along a", "isotope": "87Rb", "quadrupole_coupling_size_MHz": 8.99, "highest_NQR_line_MHz": 4.52}, "Rb2": {"Vzz_1e21_V_per_m2": 4.72, "asymmetry": 0.52, "Vzz_axis": "at 80° to its shortest bond (to S)", "isotope": "87Rb", "quadrupole_coupling_size_MHz": 15.2, "highest_NQR_line_MHz": 7.96}, "Hf": {"Vzz_1e21_V_per_m2": 2.86, "asymmetry": 0.66, "isotope": "177Hf", "quadrupole_coupling_size_MHz": 233, "highest_NQR_line_MHz": 47.5}, "S1": {"Vzz_1e21_V_per_m2": 0.4, "asymmetry": 0.86, "isotope": "33S", "quadrupole_coupling_size_MHz": 0.667, "highest_NQR_line_MHz": 0.372}, "S2": {"Vzz_1e21_V_per_m2": -0.69, "asymmetry": 0.49, "isotope": "33S", "quadrupole_coupling_size_MHz": 1.15, "highest_NQR_line_MHz": 0.597}}}, "structure": {"origin_choice": 2, "cell": {"a": 9.829, "b": 10.405, "c": 7.565}, "sites": [["Rb", "2a", 0.25, 0.25, 0.1688], ["Rb", "8g", 0.0081, 0.0659, 0.7308], ["Hf", "2b", 0.25, 0.75, 0.8172], ["S", "4e", 0.25, 0.5581, 0.993], ["S", "4f", 0.5502, 0.25, 0.3642]], "relaxed_in": "r²SCAN+rVV10", "starting_structure": "a calculated one from the Alexandria database"}, "ground_state": {"method": "r²SCAN+rVV10", "program": "dft", "energy_above_hull_meV_per_atom": 78, "magnetic_order": "ferromagnetic", "kind_of_order_is_decided_in_this_method": false}, "notes_on_the_results": {"notes": ["At Hf, S1 and S2, a coarser mesh of k-points may change the gradient by up to a quarter, or by 0.04 × 10²¹ V/m² where it is small.", "Where the asymmetry is near 1, Vzz's sign and axis say little.", "The remaining notes are on the crystal's structure and ground state.", "The magnetic order is undecided, since a rougher run with opposed spins, which are slight within the atomic spheres, ended near or below parallel spins and wasn't followed up."]}, "run_times": {"this_property": ["r²SCAN+rVV10 single point with electric field gradients, 2 runs (20 atoms, spin-polarised): 2.0 min (120 k-points) and 3.3 min (250 k-points) on 16 vCPUs (Intel Xeon)."]}}